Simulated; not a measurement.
{"formula": "Cs2LiCmAt6", "space_group": "Fm-3m", "property": "relaxed structure and formation energy", "method": {"name": "r²SCAN+rVV10", "program": "dft", "known_error": "On compounds of Pa to Cm in our tests, with or without rVV10, it missed over 50 measured formation enthalpies by 0.07 to 0.08 eV per atom and 147 volumes by 2.2% on average."}, "notes": ["DFT took every step of the relaxation. No distortion of lower symmetry was looked for, except any that an order of spins or orbitals brings, so the crystal may be unstable against one.", "The values with spin–orbit coupling rest on a further run, with no atom moved and the spins started along c. All the others leave it out. With Pa to Cm we haven't tested the coupling's effect on the formation energy against measurement, and it can differ much between functionals and between programs.", "The hull is built from a list of measured and predicted phases of these elements, in the same method. Most of those were relaxed by a learned potential and then loosely by DFT, which in a few left the potential's cell as it was.", "The density takes Cm's mass number as 247.", "Our list of phases has no other structure of this formula, so none was compared.", "Nearly all the compounds of At and Cm from which the hull is built are copies of like elements' compounds, so a missing competing phase is likelier than usual.", "Spin–orbit coupling, left out unless a result names it, is strong in At. In our r²SCAN tests it raised four astatides' formation energies by 0.2 eV per At atom, lowered KAtF₄'s by as much, and narrowed the astatides' gaps by up to 0.9 eV.", "Its gap is called direct or indirect in the zone of the magnetic cell, which is twice as large as the crystal's primitive cell and folds its bands.", "The gap in r²SCAN+rVV10 is typically 20 to 30% too narrow, by our tests.", "With spin–orbit coupling a gap in r²SCAN+rVV10 is usually too narrow, so it needn't be nearer the real one than the gap without.", "r²SCAN+rVV10 can choose the wrong magnetic order, or give one to a crystal that really has none."], "caution": "Some of these results are doubtful; see the notes after them.", "values": {"formation_energy_eV_per_atom": -1.381, "energy_above_hull_meV_per_atom": 13, "band_gap_eV": 2.36, "gap_is_direct": true, "least_direct_gap_eV": 2.36, "density_g_per_cm3": 6.39, "volume_Å3_per_atom": 46.23, "magnetic_order": "antiferromagnetic", "kind_of_order_is_decided_in_this_method": false, "net_moment_μB_per_formula_unit": 0.0, "formation_energy_with_spin_orbit_eV_per_atom": -1.256, "band_gap_with_spin_orbit_eV": 1.69, "dimensions_of_bonding": 3, "is_polar": false, "nearest_neighbours_Å": {"Li–At": 3.0, "Cm–At": 3.13, "Cs–At": 4.34}, "neighbours": {"Cs": "12 At at 4.34 Å [CsAt₁₂ cuboctahedron]", "Li": "6 At at 3.00 Å [LiAt₆ octahedron]", "Cm": "6 At at 3.13 Å [CmAt₆ octahedron]", "At": "1 Li at 3.00 Å, 1 Cm at 3.13 Å and 4 Cs at 4.34 Å"}, "lowest_mixture_of_other_formulas": [{"formula": "Cs3CmAt6", "space_group": "P4_2/m", "share_of_atoms": 0.667, "formation_energy_eV_per_atom": -1.497, "structure_is_by_analogy": true}, {"formula": "LiAt", "space_group": "P6_3/mmc", "share_of_atoms": 0.2, "formation_energy_eV_per_atom": -1.147, "structure_is_by_analogy": true}, {"formula": "CmAt3", "space_group": "Cmcm", "share_of_atoms": 0.133, "formation_energy_eV_per_atom": -1.251, "structure_is_by_analogy": true}], "energy_above_that_mixture_meV_per_atom": 13}, "structure": {"cell": {"a": 12.274}, "sites": [["Cs", "8c", 0.25, 0.25, 0.25], ["Li", "4a", 0, 0, 0], ["Cm", "4b", 0.5, 0.5, 0.5], ["At", "24e", 0.2448, 0, 0]], "relaxed_in": "r²SCAN+rVV10", "before_relaxation": {"source": "a guess, made by putting other elements into another crystal's structure, with its cell estimated from like compounds, by learned potentials and a fit to DFT's volumes", "space_group": "Fm-3m", "cell": {"a": 12.034}, "sites": [["Cs", "8c", 0.25, 0.25, 0.25], ["Li", "4a", 0, 0, 0], ["Cm", "4b", 0.5, 0.5, 0.5], ["At", "24e", 0.2487, 0, 0]]}}, "notes_on_the_results": {"notes": ["The formation energy is relative to bcc Cs, bcc Li, antiferromagnetic distorted double hcp Cm and solid At₂ (a calculated form, as the solid has never been made).", "The relaxed crystal is itself among the listed phases, one built by analogy with a form of Cs₂LiYI₆.", "Astatine and curium have no stable isotopes, so this crystal is radioactive.", "The magnetic order is undecided, since the lowest states are too close to rank with confidence. The spins lie 8.7 Å or more apart and hardly couple, so they would be paramagnetic at all but the lowest temperatures.", "Its band edges weren't searched for again with spin–orbit coupling, so its gap with that may be too wide."]}, "run_times": {"relaxation_and_ground_state": ["r²SCAN+rVV10 single point, 4 runs (spin-polarised): from 40 s (10 atoms, 16 k-points, light settings) to 87 s (20 atoms, 8 k-points, light settings) on 4 vCPUs (Intel Xeon), summing to 4.0 min.", "r²SCAN+rVV10 single point (20 atoms, 16 k-points, spin-polarised, light settings): 48 s on 16 vCPUs (Intel Xeon).", "r²SCAN+rVV10 relaxation (10 atoms, 3×3×3 k-mesh, spin-polarised, 16 steps): 12 min on 4 vCPUs (Intel Xeon).", "r²SCAN+rVV10 relaxation, 3 runs (spin-polarised, 2 steps): from 36 s (10 atoms, 5×5×5 k-mesh) to 2.5 min (20 atoms, 54 k-points) on 16 vCPUs (Intel Xeon), summing to 4.2 min.", "r²SCAN+rVV10 single point with band energies, 3 runs (20 atoms, spin-polarised): from 45 s (54 k-points, bands at 4 k-points) to 3.0 min (54 k-points, bands at 15 k-points) on 16 vCPUs, summing to 4.9 min.", "r²SCAN+rVV10+SOC single point with band energies (20 atoms, 8 k-points, bands at 7 k-points): 8.2 min on 16 vCPUs (Intel Xeon).", "Together these used 5.9 vCPU-hours."]}}